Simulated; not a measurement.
{"formula": "Cs4PaU3S12", "space_group": "Im-3m", "property": "orbital make-up of the electronic states", "method": {"name": "r²SCAN+rVV10, with Löwdin's projections of the states", "program": "our DFT code", "known_error": "In our tests on 61 crystals, our DFT code and VASP agreed within 0.05 eV on a centre and 1 point on a share nine times in ten, but another choice of orbitals often changes a share by 10 to 60% of itself, and typically moves a centre by 0.1 eV, or by 0.3 for an early metal's d and 0.7 for a metal's p."}, "notes": ["Our DFT code projects the states on free atoms' orbitals, made orthogonal by Löwdin's method, and our own script averages over energy, so counts and shares are approximate.", "A shell's centre is the mean energy of the middle 80% of its filled states, over all its element's atoms, and its marks are the means around their 10% and 90% points. Its count includes its share of the bonds, so a formally empty shell has one too.", "Energies are from the valence-band top, and states are counted down to −12 eV, or −17 for Cs 5p, Pa 6d, U 6d and S 3p. A shell may have gaps between its marks, so its centre is a mean and needn't be a level. Weight in a distant band can pull a mark far out, and the centre too.", "In reality the 5f states of Pa and U are much changed by spin–orbit coupling and by correlation, which are left out, so their figures are only a rough guide.", "The shares of the highest filled and the lowest empty state are means over any states that are degenerate with them. Those within 0.3 eV can differ, since a flatter band nearby can outweigh that state.", "The rest of the states lies in shells that aren't named, such as most elements' outer s, or in no orbital, as between the atoms. Most metals' empty p shells aren't projected on, so their neighbours' counts and shares take in part of that weight.", "The empty d shell of Cs isn't projected on, so the other atoms' shares take in part of that weight.", "The d shells of Pa and U are wide enough to take in part of the neighbours' states, so their weight in the filled states can be too high.", "These states are calculated without spin–orbit coupling, which would split Cs 5p.", "The remaining notes are on the crystal's structure and ground state.", "Few compounds of Pa have been made, so a missing competing phase is likelier than usual.", "A partly filled 5f shell has several states in r²SCAN, and a calculation can end in one that is up to 0.1 eV per atom above the lowest, with another gap and another ranking of the magnetic orders.", "The ground state's moments on uranium are the spins alone, without the orbital moments that spin–orbit coupling brings. The real moments on uranium, and their order, may be quite different, or they may vanish.", "r²SCAN puts the filled 5f levels of uranium too high and the empty ones too low, so the real gap may be much wider than r²SCAN's.", "With spin–orbit coupling a gap in r²SCAN+rVV10 is usually too narrow, so it needn't be nearer the real one than the gap without.", "r²SCAN+rVV10 can choose the wrong magnetic order, or give one to a crystal that really has none."], "caution": "The crystal's structure or ground state is in some doubt; see the notes after the results.", "structure": {"cell": {"a": 10.465}, "sites": [["Cs", "8c", 0.25, 0.25, 0.25], ["Pa", "2a", 0, 0, 0], ["U", "6b", 0, 0.5, 0.5], ["S", "12d", 0.25, 0, 0.5], ["S", "12e", 0.251, 0, 0]], "relaxed_in": "r²SCAN+rVV10", "starting_structure": "a calculated one from the Alexandria database"}, "values": {"filled_shells": {"Cs 5p": {"electrons_per_atom": 6.0, "centre_eV": -7.24, "lower_mark_eV": -7.4, "upper_mark_eV": -6.7}, "Pa 6d": {"electrons_per_atom": 2.8, "centre_eV": null, "lower_mark_eV": null, "upper_mark_eV": -1.9}, "Pa 5f": {"electrons_per_atom": 1.7, "centre_eV": -1.59, "lower_mark_eV": -3.6, "upper_mark_eV": -0.8}, "U 6d": {"electrons_per_atom": 2.7, "centre_eV": null, "lower_mark_eV": null, "upper_mark_eV": -1.9}, "U 5f": {"electrons_per_atom": 2.8, "centre_eV": -1.06, "lower_mark_eV": -2.3, "upper_mark_eV": -0.2}, "S 3p": {"electrons_per_atom": 4.5, "centre_eV": -1.93, "lower_mark_eV": -3.4, "upper_mark_eV": -0.8}}, "shares_within_0.3_eV_of_the_valence_band_top_percent": {"U 5f": 64, "S 3p": 35, "the rest": 1}, "shares_within_0.3_eV_of_the_conduction_band_bottom_percent": {"U 5f": 75, "S 3p": 10, "Pa 5f": 7, "U 6d": 2, "Pa 6d": 1, "the rest": 5}, "shares_of_the_highest_filled_state_percent": {"S 3p": 100}, "shares_of_the_lowest_empty_state_percent": {"U 5f": 72, "Pa 5f": 18, "S 3p": 5, "the rest": 6}}, "ground_state": {"method": "r²SCAN+rVV10", "program": "our DFT code", "energy_above_hull_meV_per_atom": 0, "magnetic_order": "antiferromagnetic", "kind_of_order_is_decided_in_this_method": false}, "notes_on_the_results": {"notes": ["Part of Pa 6d lies far down, among the s bands, which pull its lower mark down to −11.9 eV, and can pull its centre too, which comes out at −4.47 eV, so neither is given as a value.", "Part of U 6d lies far down, among the s bands, which pull its lower mark down to −11.9 eV, and can pull its centre too, which comes out at −4.44 eV, so neither is given as a value.", "The highest energy at which Cs 5p holds most of the states is −7.12 eV, and the next band begins 3.05 eV above that.", "The remaining notes are on the crystal's structure and ground state.", "The ground state's band edges weren't searched for again with spin–orbit coupling, so its gap with that may be too wide.", "Its orders lie further apart than couplings of spins could put them, mostly by their fillings of the 5f orbitals, so the order is in doubt."]}, "run_times": {"this_property": ["Our DFT code, r²SCAN+rVV10 single point with density of states (40 atoms, 3×3×3 k-mesh, 6×6×6 k-mesh for the density of states, spin-polarised): 3.2 min on 16 vCPUs (Intel Xeon)."]}}